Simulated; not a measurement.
{"formula": "K2NiCl2F2", "space_group": "C2/m", "property": "band gap", "method": {"name": "HSE06, without phonons or spin–orbit coupling", "program": "dft", "known_error": "In our tests on 44 magnetic insulators of 3d metals, HSE06 missed the measured gap, mostly an edge of absorption, by 0.7 eV on average, and was usually too wide."}, "notes": ["The least direct gap is taken within one spin.", "HSE06's band edges were sought on its k-mesh, at points where the ground state's bands lie at or near their edges, and where its own levels pointed to a narrower gap. So a place that symmetry doesn't fix is usually taken from those bands, and is only rough.", "Excitations within a partly filled d shell can absorb light far below this gap.", "Coordinates of k are in the reciprocal axes of the conventional cell.", "The remaining notes are on the crystal's structure and ground state.", "r²SCAN+U can choose the wrong magnetic order, or give one to a crystal that really has none."], "caution": "The crystal's structure or ground state is in some doubt; see the notes after the results.", "values": {"band_gap_eV": 4.92, "gap_type": "between opposite spins", "valence_top_at": "zone-boundary point k = (1, 0, 0)", "conduction_bottom_at": "near k = (0.18, 0.23, −0.5)", "least_direct_gap_eV": 5.31, "least_direct_gap_at": "near k = (0.31, 0.22, −0.52)", "sizes_of_the_largest_moments_within_atomic_spheres_μB": {"Ni": 1.68}}, "structure": {"cell": {"a": 12.541, "b": 3.737, "c": 7.002, "beta": 120.38}, "sites": [["K", "4i", 0.1806, 0, 0.7155], ["Ni", "2a", 0, 0, 0], ["Cl", "4i", 0.455, 0, 0.7263], ["F", "4i", 0.17, 0, 0.075]], "relaxed_in": "r²SCAN+U (U = 2.4 eV on Ni)", "starting_structure": "a calculated one from the Alexandria database"}, "ground_state": {"method": "r²SCAN+U", "program": "dft", "energy_above_hull_meV_per_atom": 57, "band_gap_eV": 3.78, "magnetic_order": "ferromagnetic", "kind_of_order_is_decided_in_this_method": false}, "notes_on_the_results": {"notes": ["The valence top is in the majority spin, and the conduction bottom in the other.", "The remaining notes are on the crystal's structure and ground state.", "The magnetic order is undecided, since the lowest states are too close to rank with confidence.", "The gap depends on the order: in r²SCAN+U and on the same k-points, another state, with opposed spins and no net moment, has a gap that is 0.07 eV wider."]}, "run_times": {"this_property": ["HSE06 single point with band energies (7 atoms, 45 k-points, bands at 9 k-points, spin-polarised): 20 s on 16 vCPUs (Intel Xeon)."]}}